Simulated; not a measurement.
{"formula": "Cs6H2Br3Cl", "space_group": "C2/m", "property": "band gap", "method": {"name": "HSE06, without phonons or spin–orbit coupling, but for the values that name the coupling", "program": "dft"}, "notes": ["Coordinates of k are in the reciprocal axes of the conventional cell."], "structure": {"cell": {"a": 8.432, "b": 14.582, "c": 8.473, "beta": 109.44}, "sites": [["Cs", "4i", 0.2253, 0, 0.2192], ["Cs", "8j", 0.2481, 0.3262, 0.2244], ["H", "4g", 0, 0.1682, 0], ["Br", "2c", 0, 0, 0.5], ["Br", "4h", 0, 0.3397, 0.5], ["Cl", "2b", 0, 0.5, 0]], "relaxed_in": "r²SCAN+rVV10", "starting_structure": "a calculated one from the Alexandria database"}, "values": {"band_gap_eV": 4.36, "gap_type": "direct", "valence_top_at": "zone-boundary point k = (0, 0, 0.5)", "conduction_bottom_at": "zone-boundary point k = (0, 0, 0.5)", "least_direct_gap_eV": 4.36, "band_gap_with_spin_orbit_eV": 4.36}, "ground_state": {"method": "r²SCAN+rVV10", "program": "dft", "energy_above_hull_meV_per_atom": 44, "band_gap_eV": 3.66, "magnetic_order": "none"}, "notes_on_the_results": {"notes": ["The valence bands are as high at a point near k = (0.17, 0, −0.33), to within 0.01 eV.", "Spin–orbit coupling doesn't change the gap in r²SCAN on this structure, and so is taken not to change HSE06's."], "on_the_method": {"known_error": "In our tests on ten ionic halides to which it gave 4 to 6 eV, HSE06 was 1.1 to 2.6 eV narrower than the measured band gap."}}, "run_times": {"this_property": ["HSE06 single point with band energies (12 atoms, 18 k-points, bands at 5 k-points): 21 s on 16 vCPUs (Intel Xeon).", "r²SCAN single point, 2 runs (12 atoms): 23 s (3×3×3 k-mesh) and 49 s (84 k-points) on 4 vCPUs (Intel Xeon).", "r²SCAN single point with band energies (12 atoms, 3×3×3 k-mesh, bands at 51 k-points): 15 s on 16 vCPUs (Intel Xeon).", "r²SCAN single point with band energies (12 atoms, 3×3×3 k-mesh, bands at 17 k-points): 18 s on 4 vCPUs (Intel Xeon).", "r²SCAN+SOC single point with band energies (12 atoms, 3×3×3 k-mesh, with a search for the band edges over many further k-points): 14 s on 16 vCPUs (Intel Xeon).", "Together these used 19 vCPU-minutes.", "Of these, the runs added for a study of the band edges with spin–orbit coupling (methods run: r²SCAN, r²SCAN+SOC) used 14 vCPU-minutes.", "A calculation may also rest on runs that weren't added for it."]}}